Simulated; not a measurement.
{"formula": "Ag2GeS3", "space_group": "Cmc2_1", "property": "core-level shift in X-ray photoemission", "of": {"line": "S 2p", "reference": "2H-TaS₂, in space group 194"}, "method": {"name": "r²SCAN without spin–orbit coupling, with a core electron taken out of one atom in a supercell of 48 atoms, and the valence electrons relaxed (ΔSCF). Our own script subtracts the reference crystal's result", "program": "VASP 6.6.1, with our DFT code and pydefect 0.10.1 for a charged supercell's images", "known_error": "In our tests on 31 lines of mostly covalent crystals with a gap and no oxygen or halogen, it missed the measured shifts by 0.3 eV on average, usually too high, and by about 0.9 in diamond, AlN and ZnS, while in ionic oxides most shifts were about 1 eV too high."}, "notes": ["The hole leaves the supercell charged. The screening part includes a correction of +0.27 eV for its periodic images, with the electrons' permittivity of 6.8 to 7.6 that our DFT code gives in r²SCAN.", "Counted from the valence band's top, as the known error's measurements of such crystals are too, a shift tells as much of that top as of the atom's charge. Counted from the Fermi level, as most spectra are, the line would lie higher by up to that top's real distance from the conduction band. The top is r²SCAN's, whose error differs between kinds of state, so a small shift between two crystals with unlike tops may be the functional's.", "The sites of S are numbered as the structure lists them, and a value without a site is the mean over its atoms.", "A positive shift is a higher binding energy than the reference's. The initial-state part is from the level's depth in the ground state, and the screening part is positive where the hole is screened less well than in the reference. Satellites, vibrations and surfaces are left out.", "The level's depth is from the crystal's own cell, and the screening part from two runs of the supercell with the same settings, with the hole and without. There the hole's atom is a species of its own, and the others may have softer PAW files.", "The reference was calculated at its measured structure.", "The remaining notes are on the crystal's structure and ground state.", "r²SCAN puts Cu's and Ag's filled d levels too high, so such a compound's gap is typically 0.6 to 1.1 eV too narrow, and can close."], "caution": "The crystal's structure or ground state is in some doubt; see the notes after the results.", "structure": {"cell": {"a": 11.814, "b": 7.04, "c": 6.451}, "sites": [["Ag", "8b", 0.1549, 0.1475, 0], ["Ge", "4a", 0, 0.3407, 0.4713], ["S", "4a", 0, 0.3592, 0.8348], ["S", "8b", 0.1565, 0.1956, 0.3889]], "relaxed_in": "r²SCAN", "starting_structure": "a calculated one from the Materials Project"}, "values": {"binding_energy_from_the_valence_band_top_eV": 161.65, "binding_energy_shift_eV": 0.84, "initial_state_part_eV": 0.41, "screening_part_eV": 0.43, "binding_energy_from_the_valence_band_top_by_site_eV": {"S1": 162.09, "S2": 161.42}, "binding_energy_shift_by_site_eV": {"S1": 1.28, "S2": 0.61}, "initial_state_part_by_site_eV": {"S1": 0.91, "S2": 0.15}, "screening_part_by_site_eV": {"S1": 0.38, "S2": 0.46}, "counted_from": "the valence band's top", "reference_counted_from": "the Fermi level"}, "ground_state": {"method": "r²SCAN", "program": "our DFT code", "energy_above_hull_meV_per_atom": 5, "magnetic_order": "none"}, "notes_on_the_results": {"notes": ["The remaining notes are on the crystal's structure and ground state.", "The crystal lies 5 meV per atom above another structure of this formula, one from our own calculations in space group Cc."]}, "run_times": {"this_property": ["Our DFT code, r²SCAN DFPT permittivity and Born charges with their ground state (12 atoms, 120 k-points, further k-points of its own for the field's response): 94 s on 16 vCPUs (AMD EPYC).", "pydefect, image-charge correction: 2 s on 4 vCPUs (AMD EPYC).", "Its runs, timed or not, include those on its reference."]}}